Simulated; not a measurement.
{"material": "CoSi₂ on 6H-SiC(0001)", "family": "contacts to silicon carbide", "design": {"semiconductor": "6H-SiC", "face": "(0001)", "contact": "CoSi2"}, "name": "CoSi₂ on 6H-SiC(0001)", "semiconductor": "6H-SiC", "semiconductor_face": "(0001)", "contact": "CoSi2", "contact_structure": "fluorite type", "contact_space_group": "Fm-3m", "spin": "none, so any magnetic order is left out", "terminating_element": null, "segregated_element": null, "method": "Periodic cells of alternating semiconductor and contact, each with two interfaces and its own orientation of the contact, which takes the strain. The learned potential PET-MAD chose each cell's endings and arrangement. Our DFT code then relaxed all but the semiconductor's middle in r²SCAN (PAW, 480 eV). A barrier joins r²SCAN's Fermi level to the bulk's HSE06 band edges through the electrostatic potential in that middle, with spin–orbit coupling in the valence edge. It is the named face's, and the interface energy is the mean of that face's and the opposite one's. The interface energy is against the bulk semiconductor and the strained contact, whose strain energy is the learned potential's, at the chemical potentials given, which are in the middle of any range that is left free, and against the pure element for any added atoms. That with no reservoir has each cell at the potentials that favour it least, of those that the two crystals allow. A relaxation has settled once its forces are under 0.12 eV/Å and the next step promises under 0.03 eV, or once they are under 0.35 eV/Å and two steps have gained under 0.03 eV.", "check_against_measurements": {"summary": "This method failed its comparison with measurements on such contacts. Against 8 published barriers of cleanly laid or reacted contacts on bare 6H-SiC, it was 0.39 eV off (root mean square), and 0.18 eV too high on average. Seven more, on oxygen-covered 3C-SiC, were 0.71 eV too low. Over all 15, the difference between two contacts was 0.51 eV off, which is worse than the 0.41 eV of predicting none, and had the right sign in only 12 of 23 pairs that differ by 0.2 eV or more. Most compounds, and interface energies, are unchecked. The calculated gaps are 0.11 to 0.14 eV under the measured ones in Hara's thesis (Kyoto University). So these values are this method's, and aren't known to be a real contact's.", "properties": {}}, "notes": ["with one cell, the barrier is that of the arrangement found, and another search could give a different one", "on this polar face the barrier is rough, as the potential's slope in the semiconductor's middle is followed in a straight line to the face", "every interface is clean and at 0 K; the search lets the outer 3 to 4 Å of each crystal mix, which for a reactive metal can take up most or all of the contact, as that may be only 11 Å thick", "the search is short and can miss the lowest arrangement, and the barriers have no image lowering or band bending", "the k-mesh is shifted to leave out the zone's centre, so states at a band's very edge aren't sampled; a negative barrier means that the Fermi level lies in the band, and its size is rough", "VASP supplied the band edges' small steps from the k-mesh to the true extrema, and the spin–orbit shift", "the search could add or remove outer atoms, so the element that meets the contact needn't be the one that usually ends this face"], "electron_barrier_eV": 1.18, "hole_barrier_eV": 1.72, "hse06_band_gap_eV": 2.91, "interface_energy_J_per_m2": 1.68, "interface_energy_with_no_reservoir_J_per_m2": 1.74, "values_are": "means over the cells", "cells_without_a_result": 0, "barrier_standard_error_eV": 0.27, "barrier_standard_error_is": "from the 0.27 eV by which such a contact's cells usually scatter", "chemical_potentials_against_the_elements_eV": {"Si": -0.31, "C": -0.4, "Co": -0.62}, "cells": [{"contact_face": "(100)", "contact_strains_percent": [0.3, -3.5], "area_angstrom2": 41.0, "formula": "C40Co17Si75", "electron_barrier_eV": 1.18, "hole_barrier_eV": 1.72, "interface_energy_J_per_m2": 1.68, "rough_electron_barrier_at_the_opposite_face_eV": 1.26, "k_mesh": [6, 4, 1], "largest_force_eV_per_angstrom": 0.054, "relaxation_settled": true, "thickest_mixed_layer_angstrom": 0.0, "contact_atoms": 47, "contact_atoms_over_3.6_angstrom_from_the_semiconductors": 30, "structure_from_the_learned_potential": {"lattice_angstrom": [[0.0, 5.329, 0.0], [-7.692, -2.664, 0.0], [-0.759, -2.809, 36.122]], "species": ["Co", "Co", "Co", "Si", "Si", "Si", "Si", "Si", "Si", "Co", "Co", "Co", "Co", "Co", "Si", "Si", "Si", "Si", "Si", "C", "C", "C", "C", "C", "Si", "Si", "Si", "Si", "Si", "C", "C", "C", "C", "C", "Si", "Si", "Si", "Si", "Si", "C", "C", "C", "C", "C", "Si", "Si", "Si", "Si", "Si", "C", "C", "C", "C", "C", "Si", "Si", "Si", "Si", "Si", "C", "C", "C", "C", "C", "Si", "Si", "Si", "Si", "Si", "C", "C", "C", "C", "C", "Si", "Si", "Si", "Si", "Si", "C", "C", "C", "C", "C", "Si", "Si", "Si", "Si", "Si", "C", "C", "C", "C", "C", "Si", "Si", "Si", "Si", "Si", "Si", "Si", "Si", "Si", "Si", "Si", "Co", "Co", "Co", "Si", "Si", "Si", "Si", "Si", "Si", "Co", "Co", "Co", "Si", "Si", "Si", "Si", "Si", "Si", "Co", "Co", "Co", "Si", "Si", "Si", "Si", "Si", "Si"], "cartesian_positions_angstrom": [[-3.856, 3.109, -13.94], [-6.373, 0.46, -13.858], [-1.336, 0.437, -13.854], [-0.002, 1.771, -12.676], [-2.626, 1.831, -12.578], [-0.008, 4.449, -12.568], [-5.083, -0.94, -12.576], [-5.088, 1.833, -12.567], [-2.618, 4.387, -12.568], [-6.387, 0.424, -11.234], [-1.332, 0.475, -11.213], [-1.28, 3.059, -11.166], [-6.416, -2.168, -11.145], [-3.861, 0.443, -11.007], [-0.003, 1.792, -9.787], [-2.926, 2.021, -9.74], [-4.754, -1.16, -9.735], [-5.531, 1.726, -9.705], [-2.171, 4.451, -9.709], [-0.002, 1.787, -7.899], [-1.608, 4.452, -7.888], [-6.078, 1.747, -7.88], [-3.032, 1.796, -7.844], [-4.662, -0.913, -7.842], [-7.689, 2.65, -7.335], [-6.16, -0.011, -7.227], [-3.112, 0.016, -7.221], [-1.528, 2.68, -7.224], [-4.588, 2.663, -7.187], [-6.161, -0.002, -5.342], [-3.088, 0.005, -5.337], [-4.609, 2.663, -5.317], [0.0, -0.007, -5.401], [-1.531, 2.668, -5.341], [0.0, 1.767, -4.724], [-4.62, -0.886, -4.706], [-6.16, 1.776, -4.722], [-1.535, 4.445, -4.726], [-3.071, 1.778, -4.706], [0.0, 1.776, -2.831], [-4.615, -0.888, -2.831], [-6.153, 1.776, -2.831], [-1.538, 4.441, -2.831], [-3.077, 1.776, -2.831], [-1.538, 0.888, -2.204], [-6.153, -1.776, -2.204], [0.0, 3.553, -2.204], [-3.077, 3.553, -2.204], [-4.615, 0.888, -2.204], [-1.538, 0.888, -0.317], [-6.153, -1.776, -0.317], [0.0, 3.553, -0.317], [-3.077, 3.553, -0.317], [-4.615, 0.888, -0.317], [-6.153, 0.0, 0.314], [-3.077, 0.0, 0.314], [-4.615, 2.664, 0.314], [0.0, 0.0, 0.314], [-1.538, 2.664, 0.314], [-6.153, 0.0, 2.206], [-3.077, 0.0, 2.206], [-4.615, 2.664, 2.206], [0.0, 0.0, 2.206], [-1.538, 2.664, 2.206], [-1.538, 0.888, 2.831], [-6.153, -1.776, 2.831], [0.0, 3.553, 2.831], [-3.077, 3.553, 2.831], [-4.615, 0.888, 2.831], [-1.539, 0.89, 4.721], [-6.152, -1.776, 4.723], [0.0, 3.555, 4.721], [-3.078, 3.553, 4.723], [-4.615, 0.888, 4.721], [0.002, 1.778, 5.344], [-4.615, -0.886, 5.35], [-6.151, 1.775, 5.347], [-1.54, 4.443, 5.344], [-3.079, 1.775, 5.347], [-1.54, 4.444, 7.235], [-7.69, -0.884, 7.235], [-3.084, 1.774, 7.241], [-6.147, 1.774, 7.241], [-4.615, -0.882, 7.249], [-7.687, 2.665, 7.849], [-1.544, 2.665, 7.849], [-4.616, 2.674, 7.869], [-3.075, -0.0, 7.879], [-6.156, -0.001, 7.88], [-7.673, 2.653, 9.734], [-1.561, 2.653, 9.734], [-4.617, 2.679, 9.778], [-3.065, -0.01, 9.8], [-6.167, -0.011, 9.802], [-1.488, 4.404, 10.386], [-0.054, 1.74, 10.386], [-6.142, 1.778, 10.388], [-3.091, 1.778, 10.389], [-4.616, -0.896, 10.47], [-0.895, 4.219, 12.715], [-0.643, 1.551, 12.716], [-3.281, 1.73, 12.734], [-5.954, 1.736, 12.735], [-3.386, -1.051, 12.822], [-5.847, -1.048, 12.826], [-7.171, 0.336, 14.004], [-2.06, 0.335, 14.005], [-4.614, 2.933, 14.108], [-0.764, 1.655, 15.428], [-0.772, 4.32, 15.428], [-5.899, -1.019, 15.447], [-3.328, -1.02, 15.449], [-5.902, 1.623, 15.473], [-3.326, 1.622, 15.473], [-7.19, -2.348, 16.776], [-4.615, 0.287, 16.8], [-2.038, 2.978, 16.776], [-5.904, -1.027, 18.159], [-3.321, 1.634, 18.145], [-0.766, 4.308, 18.145], [-3.322, -1.028, 18.158], [-0.768, 1.643, 18.151], [-5.904, 1.636, 18.145], [-7.195, 0.31, 19.531], [-4.613, 2.962, 19.5], [-2.035, 0.305, 19.531], [-5.897, 1.648, 20.838], [-3.328, -1.041, 20.834], [-0.766, 1.639, 20.879], [-3.329, 1.642, 20.838], [-0.768, 4.304, 20.873], [-5.899, -1.035, 20.832]]}, "structure_relaxed_in_r2scan": {"lattice_angstrom": [[0.0, 5.329, 0.0], [-7.692, -2.664, 0.0], [-0.763, -2.792, 36.148]], "species": ["Co", "Co", "Co", "Si", "Si", "Si", "Si", "Si", "Si", "Co", "Co", "Co", "Co", "Co", "Si", "Si", "Si", "Si", "Si", "C", "C", "C", "C", "C", "Si", "Si", "Si", "Si", "Si", "C", "C", "C", "C", "C", "Si", "Si", "Si", "Si", "Si", "C", "C", "C", "C", "C", "Si", "Si", "Si", "Si", "Si", "C", "C", "C", "C", "C", "Si", "Si", "Si", "Si", "Si", "C", "C", "C", "C", "C", "Si", "Si", "Si", "Si", "Si", "C", "C", "C", "C", "C", "Si", "Si", "Si", "Si", "Si", "C", "C", "C", "C", "C", "Si", "Si", "Si", "Si", "Si", "C", "C", "C", "C", "C", "Si", "Si", "Si", "Si", "Si", "Si", "Si", "Si", "Si", "Si", "Si", "Co", "Co", "Co", "Si", "Si", "Si", "Si", "Si", "Si", "Co", "Co", "Co", "Si", "Si", "Si", "Si", "Si", "Si", "Co", "Co", "Co", "Si", "Si", "Si", "Si", "Si", "Si"], "cartesian_positions_angstrom": [[-3.854, 3.101, -13.956], [-6.37, 0.448, -13.848], [-1.331, 0.431, -13.85], [-0.002, 1.767, -12.668], [-2.634, 1.812, -12.572], [-0.006, 4.438, -12.572], [-5.07, -0.938, -12.57], [-5.09, 1.832, -12.564], [-2.616, 4.378, -12.569], [-6.374, 0.409, -11.238], [-1.327, 0.469, -11.232], [-1.298, 3.03, -11.17], [-6.404, -2.155, -11.156], [-3.85, 0.436, -10.987], [-0.001, 1.794, -9.794], [-2.983, 2.062, -9.734], [-4.732, -1.187, -9.737], [-5.526, 1.735, -9.707], [-2.172, 4.448, -9.715], [-0.002, 1.796, -7.905], [-1.608, 4.454, -7.888], [-6.079, 1.756, -7.879], [-3.037, 1.796, -7.832], [-4.656, -0.909, -7.835], [-7.69, 2.66, -7.342], [-6.156, -0.007, -7.236], [-3.107, 0.02, -7.22], [-1.531, 2.678, -7.227], [-4.591, 2.669, -7.181], [-6.16, -0.001, -5.341], [-3.088, 0.005, -5.332], [-4.609, 2.664, -5.309], [0.001, -0.005, -5.399], [-1.529, 2.67, -5.337], [0.002, 1.77, -4.729], [-4.621, -0.884, -4.71], [-6.161, 1.774, -4.725], [-1.534, 4.446, -4.73], [-3.071, 1.779, -4.709], [0.0, 1.776, -2.831], [-4.615, -0.888, -2.831], [-6.153, 1.776, -2.831], [-1.538, 4.441, -2.831], [-3.077, 1.776, -2.831], [-1.538, 0.888, -2.204], [-6.153, -1.776, -2.204], [0.0, 3.553, -2.204], [-3.077, 3.553, -2.204], [-4.615, 0.888, -2.204], [-1.538, 0.888, -0.317], [-6.153, -1.776, -0.317], [0.0, 3.553, -0.317], [-3.077, 3.553, -0.317], [-4.615, 0.888, -0.317], [-6.153, 0.0, 0.314], [-3.077, 0.0, 0.314], [-4.615, 2.664, 0.314], [0.0, 0.0, 0.314], [-1.538, 2.664, 0.314], [-6.153, 0.0, 2.206], [-3.077, 0.0, 2.206], [-4.615, 2.664, 2.206], [0.0, 0.0, 2.206], [-1.538, 2.664, 2.206], [-1.538, 0.888, 2.831], [-6.153, -1.776, 2.831], [0.0, 3.553, 2.831], [-3.077, 3.553, 2.831], [-4.615, 0.888, 2.831], [-1.538, 0.888, 4.716], [-6.15, -1.78, 4.72], [0.002, 3.552, 4.716], [-3.077, 3.55, 4.72], [-4.614, 0.884, 4.715], [0.003, 1.776, 5.341], [-4.614, -0.888, 5.35], [-6.149, 1.77, 5.344], [-1.539, 4.441, 5.34], [-3.079, 1.771, 5.343], [-1.536, 4.439, 7.223], [-7.689, -0.89, 7.225], [-3.082, 1.767, 7.229], [-6.144, 1.766, 7.23], [-4.613, -0.888, 7.245], [-7.68, 2.658, 7.842], [-1.545, 2.659, 7.842], [-4.613, 2.666, 7.865], [-3.068, -0.007, 7.877], [-6.156, -0.009, 7.881], [-7.664, 2.642, 9.714], [-1.558, 2.644, 9.713], [-4.611, 2.661, 9.756], [-3.05, -0.02, 9.799], [-6.17, -0.023, 9.806], [-1.468, 4.39, 10.38], [-0.065, 1.724, 10.382], [-6.134, 1.77, 10.389], [-3.088, 1.771, 10.387], [-4.606, -0.91, 10.457], [-0.888, 4.252, 12.708], [-0.662, 1.592, 12.706], [-3.277, 1.751, 12.737], [-5.942, 1.741, 12.743], [-3.386, -1.049, 12.838], [-5.861, -1.054, 12.862], [-7.187, 0.347, 14.019], [-2.052, 0.34, 14.019], [-4.612, 2.939, 14.14], [-0.773, 1.66, 15.45], [-0.775, 4.319, 15.454], [-5.907, -1.01, 15.48], [-3.329, -1.006, 15.475], [-5.907, 1.627, 15.488], [-3.33, 1.623, 15.494], [-7.196, -2.342, 16.787], [-4.62, 0.295, 16.804], [-2.043, 2.986, 16.789], [-5.908, -1.023, 18.171], [-3.33, 1.641, 18.155], [-0.772, 4.312, 18.154], [-3.33, -1.024, 18.178], [-0.773, 1.646, 18.167], [-5.908, 1.643, 18.161], [-7.202, 0.314, 19.532], [-4.619, 2.97, 19.528], [-2.033, 0.312, 19.535], [-5.906, 1.643, 20.861], [-3.332, -1.026, 20.863], [-0.77, 1.644, 20.912], [-3.329, 1.644, 20.868], [-0.771, 4.308, 20.908], [-5.905, -1.022, 20.867]]}}], "notes_on_the_results": {"notes": ["the search could add or remove atoms at the chemical potentials given, as if from a reservoir, and the interface energy includes what that gained; had the two crystals been their only source, with pure elements left over, the same cells would give 1.74 J/m², or less if those elements reacted in turn"]}, "run_times": ["structure search with the learned potential PET-MAD, 2 runs (116 to 132 atoms): 673 to 862 s each on 16 vCPUs (AMD EPYC).", "r²SCAN relaxation in our DFT code (132 atoms): 87 s on 16 vCPUs (AMD EPYC).", "r²SCAN single point in our DFT code (132 atoms): 391 s on 16 vCPUs (AMD EPYC)."]}